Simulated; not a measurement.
{"formula": "ScAg2", "space_group": "Cmcm", "property": "orbital make-up of the electronic states", "method": {"name": "r²SCAN, with Löwdin's projections of the states", "program": "our DFT code", "known_error": "In our tests on 61 crystals, our DFT code and VASP agreed within 0.05 eV on a centre and 1 point on a share nine times in ten, but another choice of orbitals often changes a share by 10 to 60% of itself, and typically moves a centre by 0.1 eV, or by 0.3 for an early metal's d and 0.7 for a metal's p."}, "notes": ["Our DFT code projects the states on free atoms' orbitals, made orthogonal by Löwdin's method, and our own script averages over energy, so counts and shares are approximate.", "A shell's centre is the mean energy of the middle 80% of its filled states, over all its element's atoms, and its marks are the means around their 10% and 90% points. Its count includes its share of the bonds, so a formally empty shell has one too.", "Energies are from the Fermi level, and states are counted down to −12 eV, or −17 for Sc 3d. A shell may have gaps between its marks, so its centre is a mean and needn't be a level. Weight in a distant band can pull a mark far out, and the centre too.", "Densities of states are of both spins, and are converged to about 5%, except beside narrow peaks and in dips. Those at the Fermi level are averaged over about 0.1 eV, so beside a steep edge they take in its tail.", "The rest of the states lies in shells that aren't named, such as most elements' outer s, or in no orbital, as between the atoms. Most metals' empty p shells aren't projected on, so their neighbours' counts and shares take in part of that weight.", "The d shell of Sc is wide enough to take in part of the neighbours' states, so its weight in the filled states and at the Fermi level can be too high."], "caution": "The crystal's structure or ground state is in some doubt; see the notes after the results.", "values": {"filled_shells": {"Sc 3d": {"electrons_per_atom": 1.9, "centre_eV": -1.94, "lower_mark_eV": -5.7, "upper_mark_eV": -0.2}, "Ag 4d": {"electrons_per_atom": 9.8, "centre_eV": -5.26, "lower_mark_eV": -6.1, "upper_mark_eV": -4.3}}, "states_at_the_fermi_level_per_eV_per_atom": 0.51, "mean_states_per_eV_per_atom_in_ranges_from_the_fermi_level": {"−1.5 to 0 eV": 0.46, "−0.3 to 0 eV": 0.52, "0 to 0.3 eV": 0.62, "0 to 1.5 eV": 0.79}, "shares_at_the_fermi_level_percent": {"Sc 3d": 58, "Ag 4d": 6, "the rest": 36}, "states_at_the_fermi_level_per_eV_per_atom_of_its_element": {"Sc 3d": 0.88, "Ag 4d": 0.049}}, "structure": {"cell": {"a": 3.625, "b": 13.579, "c": 4.59}, "sites": [["Sc", "4c", 0, 0.0935, 0.25], ["Ag", "4c", 0, 0.4278, 0.25], ["Ag", "4c", 0, 0.7628, 0.25]], "relaxed_in": "r²SCAN", "starting_structure": "a calculated one from the Alexandria database"}, "ground_state": {"method": "r²SCAN", "program": "our DFT code", "energy_above_hull_meV_per_atom": 100, "magnetic_order": "none"}, "notes_on_the_results": {"notes": ["Within 1.5 eV of the Fermi level the density of states, per eV and atom and averaged over about 0.1 eV, is highest (1.12) at the upper end of that range. Within 1.5 eV of the Fermi level it is lowest (0.33) at −1.30 eV.", "The remaining notes are on the crystal's structure and ground state.", "The crystal lies 100 meV per atom above another structure of this formula, one from the Materials Project in space group I4/mmm."]}, "run_times": {"this_property": ["Our DFT code, r²SCAN single point with density of states (6 atoms, 800 k-points, 5,054-point k-mesh for the density of states): 41 s on 16 vCPUs (Intel Xeon)."]}}